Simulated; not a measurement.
{"formula": "Rh2IrZn9", "space_group": "P-1", "property": "plasma frequency and Fermi velocity", "method": {"name": "r²SCAN", "program": "The DFT code and BoltzTraP2 26.3.1", "known_error": "In our tests on 28 metals, its plasma frequencies missed the measured ones by 13% in the median and were mostly too high, most of all in the magnets Fe and FeSn, at 1.7 and 2.6 times the measured."}, "notes": ["BoltzTraP2 interpolated the bands from 5294 irreducible k-points. The sums over the Fermi surface are at 300 K, without spin–orbit coupling. The plasma frequency is Drude's, unscreened. All electrons are taken to have one mean free path λ, which isn't calculated. Correlations that make electrons heavier are left out."], "caution": "The crystal's structure or ground state is in some doubt; see the notes after the results.", "values": {"plasma_frequency_eV": 4.22, "rms_fermi_velocity_1e5_m_per_s": 5.05, "resistivity_times_mean_free_path_1e-16_ohm_m2": 14.8, "lowest_plasma_frequency_eV": 3.79, "highest_plasma_frequency_eV": 4.84, "resistivity_times_mean_free_path_along_best_axis_1e-16_ohm_m2": 11.5, "resistivity_times_mean_free_path_along_worst_axis_1e-16_ohm_m2": 18.3}, "structure": {"cell": {"a": 4.58, "b": 4.796, "c": 7.913, "alpha": 89.88, "beta": 107.08, "gamma": 97.45}, "sites": [["Rh", "2i", 0.4947, 0.2521, 0.5998], ["Ir", "1a", 0, 0, 0], ["Zn", "1g", 0, 0.5, 0.5], ["Zn", "2i", 0.003, 0.5055, 0.1627], ["Zn", "2i", 0.0108, 0.9946, 0.3383], ["Zn", "2i", 0.4906, 0.247, 0.2625], ["Zn", "2i", 0.4955, 0.2398, 0.9206]], "relaxed_in": "r²SCAN", "starting_structure": "a calculated one from the Alexandria database"}, "ground_state": {"method": "r²SCAN", "program": "dft", "energy_above_hull_meV_per_atom": 94, "magnetic_order": "none"}, "notes_on_the_results": {"notes": ["The plasma frequency is 4.84 eV at 8° from a, 3.95 at 22° from [01−1] and 3.79 at 9° from [111], with a root mean square of 4.22. On their own k-mesh, these sums have 0.37 states per eV and atom at the Fermi level.", "The resistivity times λ is 11.5 × 10⁻¹⁶ Ω m² at 14° from a, 16.3 at 19° from the normal to the ac plane and 18.3 at 11° from the normal to the ab plane, with a harmonic mean of 14.8.", "The remaining notes are on the crystal's structure and ground state.", "Started from a learned potential's guess instead, DFT relaxes the crystal into another form, with space group P2/m and 13.63 Å³ per atom, which is 44 meV per atom lower, and which the energy above the hull doesn't count."]}, "run_times": {"this_property": ["r²SCAN single point with band energies, 11 runs (12 atoms, 288 k-points): from 28 s (bands at 226 k-points) to 72 s (bands at 1,323 k-points) on 16 vCPUs (Intel Xeon), summing to 8.0 min.", "BoltzTraP2, band interpolation and Boltzmann transport, 3 runs (12 atoms, 6 bands): from 5 s (226 irreducible k-points) to 19 s (1,837 irreducible k-points) on 4 vCPUs, summing to 30 s.", "BoltzTraP2, band interpolation and Boltzmann transport (12 atoms, 6 bands, 5,294 irreducible k-points): 58 s on 32 vCPUs (Intel Xeon).", "Together these used 2.7 vCPU-hours."]}}